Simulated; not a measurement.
{"formula": "Pd2AuAl", "space_group": "P4/mmm", "property": "relaxed structure and formation energy", "method": {"name": "r²SCAN", "program": "dft", "known_error": "On alloys and other crystals with few anions or none in our tests, it missed measured formation enthalpies by 0.05 eV per atom and volumes by 1.5% on average. Its competing phases and elements may have used any of our builds. Put on one zero, their energies agreed within 0.13 meV per atom in nine of ten, but about one magnetic run in fifty ended in another state."}, "notes": ["A learned potential took the relaxation's first steps, and DFT finished it. No distortion of lower symmetry was looked for, except any that an order of spins or orbitals brings, so the crystal may be unstable against one.", "The values with spin–orbit coupling rest on a further run, with no atom moved. All the others leave it out.", "The hull is built from a list of measured and predicted phases of these elements, in the same method. Most of those were relaxed by a learned potential and then loosely by DFT, which in a few left the potential's cell as it was.", "In our tests the cohesive energies of 22 transition metals missed by 0.4 eV per atom on average, and a compound carries its elements' errors in proportion.", "The states at the Fermi level are averaged over about 0.1 eV.", "The formation energy is relative to fcc Pd (ferromagnetic in r²SCAN, unlike the real metal; the moments lower that metal by about 10 meV per Pd atom), fcc Au and fcc Al."], "structure": {"cell": {"a": 3.987, "c": 3.802}, "sites": [["Pd", "2e", 0, 0.5, 0.5], ["Au", "1a", 0, 0, 0], ["Al", "1c", 0.5, 0.5, 0]], "relaxed_in": "r²SCAN", "before_relaxation": {"source": "a calculated one from the Alexandria database", "space_group": "P4/mmm", "cell": {"a": 4.024, "c": 3.84}, "sites": [["Pd", "2e", 0, 0.5, 0.5], ["Au", "1a", 0, 0, 0], ["Al", "1c", 0.5, 0.5, 0]]}}, "values": {"formation_energy_eV_per_atom": -0.587, "energy_above_hull_meV_per_atom": 48, "cohesive_energy_eV_per_atom": 4.39, "band_gap_eV": 0.0, "states_at_fermi_level_per_eV_per_atom": 0.18, "unenhanced_sommerfeld_coefficient_mJ_per_K2_per_mol_of_atoms": 0.42, "density_g_per_cm3": 12.0, "volume_Å3_per_atom": 15.11, "magnetic_order": "none", "formation_energy_with_spin_orbit_eV_per_atom": -0.596, "band_gap_with_spin_orbit_eV": 0.0, "states_at_fermi_level_with_spin_orbit_per_eV_per_atom": 0.18, "dimensions_of_bonding": 3, "is_polar": false, "nearest_neighbours_Å": {"Pd–Al": 2.75, "Pd–Au": 2.75}, "neighbours": {"Pd": "4 Au at 2.75 Å, 4 Al at 2.75 Å and 4 Pd at 2.82 Å [cuboctahedron]", "Au": "8 Pd at 2.75 Å and 4 Al at 2.82 Å [cuboctahedron]", "Al": "8 Pd at 2.75 Å and 4 Au at 2.82 Å [cuboctahedron]"}, "shortest_distances_of_other_pairs_Å": {"Au–Au": 3.8, "Al–Al": 3.8}, "lowest_mixture_of_other_formulas": [{"formula": "Pd2Au2Al", "space_group": "I4/mmm", "share_of_atoms": 0.625, "formation_energy_eV_per_atom": -0.509, "structure_is_from": "Alexandria"}, {"formula": "Pd2Al", "space_group": "Pnma", "share_of_atoms": 0.375, "formation_energy_eV_per_atom": -0.828, "structure_is_from": "the Materials Project"}], "energy_above_that_mixture_meV_per_atom": 42}, "notes_on_the_results": {"notes": ["The crystal lies 48 meV per atom above another structure of this formula, one from Alexandria in space group P4/mmm too but with its atoms arranged differently. That structure has a formation energy of −0.635 eV per atom and 15.1 Å³ per atom, and is listed with 4 atoms in its primitive cell. On its own mesh of k-points, that structure's gap is zero in r²SCAN.", "No lower state came from starting with parallel spins.", "Its electrons could fill whole bands, but these overlap the next by at least 1.38 eV."]}, "run_times": {"relaxation_and_ground_state": ["The learned potential PET-MAD, first guess at the structure, which DFT may not use (4 atoms): 9 s on 4 vCPUs (AMD EPYC).", "r²SCAN single point, 4 runs (4 atoms): from 7 s (500 k-points, light settings) to 12 s (500 k-points, spin-polarised, light settings) on 4 vCPUs (Intel Xeon), summing to 39 s.", "r²SCAN relaxation (4 atoms, 588 k-points, 6 steps): 10 s on 4 vCPUs (Intel Xeon).", "r²SCAN relaxation (4 atoms, 3,528 k-points, 6 steps): 8 s on 16 vCPUs (AMD EPYC).", "r²SCAN single point with band energies (4 atoms, 686 k-points, bands at 326 k-points): 11 s on 4 vCPUs (Intel Xeon).", "r²SCAN single point with density of states (4 atoms, 2,304 k-points): 17 s on 4 vCPUs (Intel Xeon).", "r²SCAN+SOC single point with density of states (4 atoms, 2,304 k-points): 14 s on 16 vCPUs (Intel Xeon).", "Together these used 12 vCPU-minutes."]}}